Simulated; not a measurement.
{"material": "amorphous C₉₅H₅ at 3.084 g/cm³", "nominal_atomic_percent": {"C": 95.0, "H": 5.0}, "how_its_cells_were_made": "Learned potentials (NEPs) cooled 6 melts of about 105 atoms (starting temperature 4000 K) at 35 to 560 K/ps, at the stated density. Of several coolings of each, the amorphous one of lowest energy was annealed by the learned potential PET-MAD. The amorphous ones were 5 from NEP89. VASP, in r²SCAN+rVV10 without spin, then relaxed each glass's atoms at 0 K. Springs hindered gas molecules from forming while it was hot. The density is an input. So fast a quench leaves far more dangling bonds than a real film has, and the composition may really crystallise or unmix.", "remarks": ["Some of these results are doubtful; see the notes after them."], "cells": 5, "density": {"method": "It's an input.", "g_per_cm3": 3.08}, "pressure": {"method": "The static pressure at that density, in r²SCAN+rVV10 by our DFT code.", "known_error": "It was within 1.5 GPa of VASP's in 19 films. It depends on the quench, and isn't a prediction of a deposited film's stress.", "caution": "Some of these results are doubtful; see the notes after them.", "gpa": 11.7, "notes_on_the_results": {"caution": ["At this density the quenched network is strongly compressed, so the values below aren't those of a film that is free of stress."]}}, "thermal_conductivity": {"method": "Calculated by the harmonic theory of Allen and Feldman, in r²SCAN+rVV10 without spin, by our plane-wave PAW DFT code. That relaxed each cell's atoms again at its volume, to 0.003 eV/Å, and found its force constants by perturbation theory, at 500 eV and the k-point (¼, ¼, ¼). They were interpolated to 4×4×4 wavevectors. The long-ranged forces of the Born charges are left out in every cell, where the filled and empty levels at that k-point, which may be a defect's, lie within 0.5 eV, and the levels there are smeared by 0.05 eV. A mode's diffusivity sums its couplings to the others by the heat flux, and we gave that sum's delta function a Gaussian's standard deviation of 3 to 3.1 meV, which is four spacings of the lower half of the modes. The modes have Bose–Einstein statistics, and the structure is frozen at every temperature. Anharmonicity, the long free paths of sound waves, any electrons' heat and a film's interfaces are left out.", "known_error": "It failed its check, and can read far too low. For 17 films of silicon nitride, silicon and carbon at room temperature, it gave a median 0.7 of the measured value, and 0.4 to 1.0 for eight in ten. It told them apart no better than one constant does. Hydrogenated silicon came out at a third of the measured value, and a bulk diamond-like carbon at under a tenth. Three carbon films read 0.8 to 1.5 at room temperature, and 0.4 to 0.9 at 100 K.", "numerical_tests": "In tests on ten networks' cells, more k-points moved the value at 300 K by 1% or less, and the Born charges' forces by up to 3%. Twice the atoms raised silicon's by 11%. VASP's force constants, with our own sum, agreed within about 1% in one cell.", "cautions": ["Some of these results are doubtful; see the notes after them."], "at_300_k_w_per_m_k": 2.32, "its_standard_error_over_the_cells": 0.04, "by_cell_at_300_k_w_per_m_k": {"1": 2.44, "2": 2.34, "3": 2.33, "4": 2.28, "5": 2.21}, "thermal_diffusivity_at_300_k_mm2_per_s": 1.17, "by_temperature_w_per_m_k": {"100 K": 0.461, "150 K": 0.932, "200 K": 1.43, "250 K": 1.91, "300 K": 2.32, "400 K": 2.96, "500 K": 3.39, "600 K": 3.68}, "notes_on_the_results": {"cautions": ["In every cell, halving or doubling the Gaussian changes the value at 300 K by 16 to 18%.", "In every cell, halving or doubling the Gaussian changes the value at 100 K by 47 to 52%."]}}, "minimum_thermal_conductivity": {"method": "Cahill and Pohl's formula, for comparison, with the speeds of sound from Voigt's averages of VASP's r²SCAN+rVV10 elastic constants. For those a learned potential proposed how the ions follow a strain.", "known_error": "For 17 films, the value at 300 K was a median 0.75 of the measured one, and 0.55 to 1.5 for eight in ten. It told them apart no better than one constant does.", "longitudinal_and_transverse_speeds_km_per_s": [15.7, 9.93], "at_300_k_w_per_m_k": 1.9, "at_high_temperature_w_per_m_k": 5.9}, "thermodynamics": {"method": "Our harmonic sums over the same r²SCAN+rVV10 modes of our DFT code, at constant volume.", "known_error": "They weren't checked against measurements. They leave out anharmonicity, expansion, the glass transition and the configurational entropy.", "heat_capacity_j_per_g_k": {"100 K": 0.0518, "150 K": 0.155, "200 K": 0.3, "250 K": 0.469, "300 K": 0.644, "400 K": 0.967, "500 K": 1.23, "600 K": 1.42}, "vibrational_entropy_at_300_k_j_per_k_and_mole_of_atoms": 3.48, "zero_point_energy_mev_per_atom": 182.0}, "vibrations": {"method": "Our sums over the same harmonic r²SCAN+rVV10 modes and Allen–Feldman diffusivities of our DFT code, with the cells pooled. A participation ratio is 1 where all atoms share a mode's energy equally.", "known_error": "They weren't checked against measurements. In four cells of various glasses, VASP's wavenumbers agreed within about 5 cm⁻¹ (root mean square). So small a cell describes the lowest band poorly, and overstates a localised mode's participation ratio.", "columns": ["per cent of the modes", "their mean diffusivity in mm²/s", "per cent of the conductivity at 300 K", "their mean participation ratio at Γ"], "by_wavenumber_per_cm": {"0 to 200": [0.6, 6.619, 11.4, 0.05], "200 to 400": [5.6, 2.134, 29.2, 0.41], "400 to 600": [13.0, 1.142, 27.2, 0.47], "600 to 800": [17.3, 0.915, 19.5, 0.53], "800 to 1000": [17.1, 0.703, 9.2, 0.46], "1000 to 1200": [19.3, 0.345, 2.9, 0.39], "1200 to 1400": [16.6, 0.135, 0.6, 0.26], "1400 to 1600": [6.2, 0.034, 0.0, 0.08], "1600 to 1800": [2.3, 0.009, 0.0, 0.04], "1800 to 2000": [0.2, 0.001, 0.0, 0.02], "2800 to 3000": [0.2, 0.0, 0.0, 0.01], "3000 to 3200": [1.0, 0.001, 0.0, 0.01], "3200 to 3400": [0.6, 0.002, 0.0, 0.02]}}, "notes_on_the_results": {"remarks": ["1 of the 6 melts ended with crystallites or stacked layers, and is left out."]}, "run_times": ["r²SCAN+rVV10 relaxation, perturbation theory and Allen–Feldman sums in our DFT code, 5 runs (102 to 106 atoms): 262 to 544 s each on 16 vCPUs (AMD EPYC, Intel Xeon)."]}